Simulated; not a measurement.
{"formula": "RbNa2PuI6", "space_group": "R3", "property": "orbital make-up of the electronic states", "method": {"name": "r²SCAN+U (U = 1 eV on Pu), with Löwdin's projections of the states", "program": "dft", "known_error": "We haven't tested it with a U on an f shell, and without a U another choice of orbitals often changes a share by 10 to 60% of itself, and typically moves a centre by 0.1 eV, or by 0.3 for an early metal's d and 0.7 for a metal's p."}, "notes": ["The DFT code projects the states on free atoms' orbitals, made orthogonal by Löwdin's method, and our own script averages over energy, so counts and shares are approximate.", "A shell's centre is the mean energy of the middle 80% of its filled states, over all its element's atoms, and its marks are the means around their 10% and 90% points. Its count includes its share of the bonds, so a formally empty shell has one too.", "Energies are from the valence-band top, and states are counted down to −12 eV, or −17 for Rb 4p, Pu 6d and I 5p. A shell may have gaps between its marks, so its centre is a mean and needn't be a level. Weight in a distant band can pull a mark far out, and the centre too.", "The U lowers the filled states of the shell that it acts on and raises the empty ones, so these figures depend on its size.", "In reality the 5f states of Pu are much changed by spin–orbit coupling and by correlation, which are left out, so their figures are only a rough guide.", "The shares of the highest filled and the lowest empty state are means over any states that are degenerate with them. Those within 0.3 eV can differ, since a flatter band nearby can outweigh that state.", "The rest of the states lies in shells that aren't named, such as most elements' outer s, or in no orbital, as between the atoms. Most metals' empty p shells aren't projected on, so their neighbours' counts and shares take in part of that weight.", "The d shell of Pu is wide enough to take in part of the neighbours' states, so its weight in the filled states can be too high.", "These states are calculated without spin–orbit coupling, which would split I 5p and Rb 4p.", "The remaining notes are on the crystal's structure and ground state.", "With spin–orbit coupling a gap in r²SCAN+U is usually too narrow, so it needn't be nearer the real one than the gap without.", "r²SCAN+U can choose the wrong magnetic order, or give one to a crystal that really has none."], "caution": "The crystal's structure or ground state is in some doubt; see the notes after the results.", "values": {"filled_shells": {"Rb 4p": {"electrons_per_atom": 6.0, "centre_eV": -9.98, "lower_mark_eV": -10.1, "upper_mark_eV": -9.9}, "Pu 6d": {"electrons_per_atom": 2.0, "centre_eV": null, "lower_mark_eV": null, "upper_mark_eV": -1.1}, "Pu 5f": {"electrons_per_atom": 5.3, "centre_eV": -0.74, "lower_mark_eV": -1.7, "upper_mark_eV": -0.2}, "I 5p": {"electrons_per_atom": 5.5, "centre_eV": -1.21, "lower_mark_eV": -2.1, "upper_mark_eV": -0.4}}, "shares_within_0.3_eV_of_the_valence_band_top_percent": {"Pu 5f": 59, "I 5p": 40, "the rest": 1}, "shares_within_0.3_eV_of_the_conduction_band_bottom_percent": {"Pu 5f": 91, "I 5p": 7, "the rest": 1}, "shares_of_the_highest_filled_state_percent": {"I 5p": 77, "Pu 5f": 22, "the rest": 1}, "shares_of_the_lowest_empty_state_percent": {"Pu 5f": 92, "I 5p": 6, "the rest": 1}, "other_spins_edge_below_the_valence_band_top_eV": 0.36, "other_spins_edge_above_the_conduction_band_bottom_eV": 1.76, "top_and_bottom_have_opposite_spins": false}, "structure": {"cell": {"a": 8.208, "c": 22.624}, "sites": [["Rb", "3a", 0, 0, 0], ["Na", "3a", 0, 0, 0.1924], ["Na", "3a", 0, 0, 0.707], ["Pu", "3a", 0, 0, 0.5189], ["I", "9b", 0.0101, 0.3397, 0.1126], ["I", "9b", 0.0746, 0.7275, 0.2733]], "relaxed_in": "r²SCAN+U (U = 1 eV on Pu)", "starting_structure": "a calculated one from the Alexandria database"}, "ground_state": {"method": "r²SCAN+U", "program": "dft", "energy_above_hull_meV_per_atom": 26, "magnetic_order": "ferromagnetic", "kind_of_order_is_decided_in_this_method": false}, "notes_on_the_results": {"notes": ["Part of Pu 6d lies far down, among the s bands, which pull its lower mark down to −11.4 eV, and can pull its centre too, which comes out at −3.22 eV, so neither is given as a value.", "The highest energy at which Rb 4p holds most of the states is −9.94 eV, and the next band begins 7.20 eV above that.", "The remaining notes are on the crystal's structure and ground state.", "The ground state's moments on plutonium are the spins alone, without the orbital moments that spin–orbit coupling brings. The real moments on plutonium, and their order, may be quite different, or they may vanish.", "The magnetic order is undecided, since the lowest states are too close to rank with confidence. The spins lie 8.2 Å or more apart and hardly couple, so they would be paramagnetic at all but the lowest temperatures.", "The gap depends on the order: in r²SCAN+U and on the same k-points, another state, with opposed spins and no net moment, has a gap that is 0.08 eV wider.", "An order of the f orbitals shifts atoms by up to 0.03 Å, which is averaged out in the structure that is given.", "The electrons with a U may settle in several states, and this is the lowest that a search found in this cell."]}, "run_times": {"this_property": ["r²SCAN+U single point with density of states (10 atoms, 4×4×4 k-mesh, 576-point k-mesh for the density of states, spin-polarised): 8.7 min on 16 vCPUs (Intel Xeon)."]}}